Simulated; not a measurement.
{"formula": "TlPbTiBr6", "space_group": "P1", "property": "relaxed structure and formation energy", "method": {"name": "r²SCAN+U+rVV10 (U = 1.4 eV on Ti)", "program": "dft", "known_error": "On oxides and halides with a U in our tests, it missed measured formation enthalpies by 0.03 eV per atom and volumes by 2% on average. Its competing phases and elements may have used any of our builds. Put on one zero, their energies agreed within 0.13 meV per atom in nine of ten, but about one magnetic run in fifty ended in another state."}, "notes": ["A learned potential took the relaxation's first steps, and DFT finished it. No distortion of lower symmetry was looked for, except any that an order of spins or orbitals brings, so the crystal may be unstable against one.", "The values with spin–orbit coupling rest on a further run, with no atom moved and the spins started along c. All the others leave it out. In our tests on four compounds of Pb, formation energies lay 0.12 eV per atom below measured enthalpies on average without the coupling, and 0.03 below with it.", "The hull is built from a list of measured and predicted phases of these elements, in the same method. Most of those were relaxed by a learned potential and then loosely by DFT, which in a few left the potential's cell as it was.", "The energies of the metals with a U, and of O₂, F₂ and Cl₂, each have a shift that is fitted to measured formation enthalpies.", "A label such as Br1 counts that element's sites, in the structure's order.", "The formation energy is relative to hcp Tl, fcc Pb, Ti's fitted energy and solid Br₂.", "Our list of phases has no other structure of this formula, so none was compared.", "In our tests on five chlorides and bromides, the gap in r²SCAN with a U was up to 1.5 eV too narrow.", "r²SCAN+U+rVV10 can choose the wrong magnetic order, or give one to a crystal that really has none.", "A U can give moments to a compound with one d electron that really has none, as it does the metal SrVO₃, and VO₂, whose ions really pair.", "With a U, an order of the d orbitals can distort a crystal far more than it really does."], "caution": "Some of these results are doubtful; see the notes after them.", "structure": {"cell": {"a": 5.995, "b": 7.231, "c": 7.241, "alpha": 61, "beta": 89.59, "gamma": 88.81}, "sites": [["Tl", "1a", 0, 0, 0], ["Pb", "1a", 0.6859, 0.6745, 0.6752], ["Ti", "1a", 0.7715, 0.3397, 0.3338], ["Br", "1a", 0.0271, 0.4476, 0], ["Br", "1a", 0.0266, 0.5556, 0.4428], ["Br", "1a", 0.0311, 0.0019, 0.5556], ["Br", "1a", 0.5388, 0.6779, 0.0876], ["Br", "1a", 0.5457, 0.1001, 0.2467], ["Br", "1a", 0.5475, 0.2576, 0.6739]], "relaxed_in": "r²SCAN+U+rVV10 (U = 1.4 eV on Ti)", "before_relaxation": {"source": "a calculated one from the Alexandria database", "space_group": "P312", "cell": {"a": 7.438, "c": 6.991}, "sites": [["Tl", "1a", 0, 0, 0], ["Pb", "1d", "1/3", "2/3", 0.5], ["Ti", "1f", "2/3", "1/3", 0.5], ["Br", "6l", 0.3889, 0.0437, 0.7196]]}}, "values": {"formation_energy_eV_per_atom": -1.187, "energy_above_hull_meV_per_atom": 23, "band_gap_eV": 1.65, "gap_is_direct": false, "least_direct_gap_eV": 1.66, "density_g_per_cm3": 5.68, "volume_Å3_per_atom": 30.5, "magnetic_order": "ferromagnetic", "kind_of_order_is_decided_in_this_method": false, "net_moment_μB_per_formula_unit": 1.0, "formation_energy_with_spin_orbit_eV_per_atom": -1.135, "band_gap_with_spin_orbit_eV": 1.61, "dimensions_of_bonding": 2, "is_polar": true, "nearest_neighbours_Å": {"Ti–Br": 2.53, "Pb–Br": 2.93, "Tl–Br": 3.22}, "neighbours": {"Tl": "7 Br at 3.22 to 3.81 Å [4 more Br at 3.96 to 4.04 Å]", "Pb": "6 Br at 2.93 to 3.24 Å", "Ti": "6 Br at 2.53 to 2.65 Å [TiBr₆ octahedron, angles 85 to 95°]", "Br1, Br2, Br3, Br5 and Br6": "1 Ti at 2.53 to 2.65 Å, 1 Pb at 2.93 to 3.24 Å and 1 Tl at 3.22 to 3.50 Å", "Br4": "1 Ti at 2.60 Å, 1 Pb at 3.12 Å (Ti–Br–Pb 94°) and 2 Tl at 3.50 and 3.81 Å"}, "lowest_mixture_of_other_formulas": [{"formula": "TiBr3", "space_group": "P-1", "share_of_atoms": 0.444, "formation_energy_eV_per_atom": -1.432, "structure_is_from": "the Materials Project"}, {"formula": "TlPb2Br5", "space_group": "P2_1/c", "share_of_atoms": 0.356, "formation_energy_eV_per_atom": -1.051, "structure_is_from": "the Materials Project"}, {"formula": "Tl3PbBr5", "space_group": "P2_12_12_1", "share_of_atoms": 0.2, "formation_energy_eV_per_atom": -1.0, "structure_is_from": "the Materials Project"}], "energy_above_that_mixture_meV_per_atom": 23}, "notes_on_the_results": {"notes": ["The lowest orders that were compared lie within 1 meV per magnetic atom of each other, so in this method the crystal would order only below about 10 K, if at all, unless other pairs of spins couple more strongly.", "The crystal's relaxation moved far from the starting structure.", "The crystal's relaxation began in space group P312 with 9 atoms in the primitive cell, and didn't keep that symmetry.", "Through its 7 Br, Tl shares edges with 3 Pb and 3 Ti, and corners with 2 Tl, 1 Pb and 1 Ti. Through its 6 Br, Pb shares edges with 3 Tl and 3 Ti, and a corner with 1 Tl. Through its 6 Br, Ti shares edges with 3 Tl and 3 Pb, and a corner with 1 Tl.", "The strongest bonds, judged by their lengths, form layers, and the shortest contact between those is Br–Br at 3.67 Å.", "The magnetic order is undecided, since the lowest states are too close to rank with confidence.", "The gap depends on the order: in r²SCAN+U+rVV10 and on the same k-points, another state, with opposed spins and no net moment, has a gap that is 0.07 eV wider.", "Occupations of the d shells' natural orbitals, out of 1 for each spin, with U = 1.4 eV on Ti: Ti, majority 0.99, 0.31, 0.23, 0.11 × 2 and minority 0.25, 0.22, 0.09 × 2, 0.06.", "The electrons with a U may settle in several states, and this is the lowest that a search found in this cell. The orbitals with a U have less symmetry than the starting structure, and the atoms were free to follow.", "The band gap is indirect, from a point near k = (0.28, 0.33, −0.33) to a point near k = (−0.39, 0.06, 0.22). Both edges of the gap belong to the majority spin. The least direct gap within one spin lies at the zone-boundary point k = (0.5, 0, 0). Here k is in the reciprocal axes of the conventional cell."]}, "run_times": {"relaxation_and_ground_state": ["The learned potential PET-MAD, first guess at the structure, which DFT may not use (9 atoms): 11 s on 4 vCPUs (AMD EPYC).", "r²SCAN+U+rVV10 single point, 15 runs (9 atoms): from 13 s (36 k-points, light settings) to 2.1 min (96 k-points, spin-polarised, light settings) on 4 vCPUs (Intel Xeon), summing to 11 min.", "r²SCAN+U+rVV10 single point, 11 runs (spin-polarised, light settings): from 6 s (18 atoms, 18 k-points) to 43 s (18 atoms, 48 k-points) on 16 vCPUs, summing to 3.5 min.", "r²SCAN+U+rVV10 search for the lowest filling of the orbitals, 3 runs (9 atoms, spin-polarised, light settings): from 61 s (12 k-points) to 4.9 min (8 k-points) on 4 vCPUs (Intel Xeon), summing to 10 min.", "r²SCAN+U+rVV10 relaxation, 7 runs (spin-polarised): from 14 s (9 atoms, 32 k-points, 2 steps) to 93 s (9 atoms, 36 k-points, 20 steps) on 16 vCPUs (Intel Xeon), summing to 5.9 min.", "r²SCAN+U+rVV10 single point with band energies, 3 runs (9 atoms, spin-polarised): from 24 s (36 k-points, bands at 22 k-points) to 54 s (160 k-points, bands at 144 k-points) on 16 vCPUs (Intel Xeon), summing to 1.9 min.", "r²SCAN+U+rVV10+SOC single point with band energies (9 atoms, 36 k-points, bands at 22 k-points): 64 s on 16 vCPUs (Intel Xeon).", "Together these used 4.7 vCPU-hours."]}}